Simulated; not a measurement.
{"formula": "La2NiAgC", "space_group": "P4/mmm", "property": "orbital make-up of the electronic states", "method": {"name": "r²SCAN, with Löwdin's projections of the states", "program": "our DFT code", "known_error": "In our tests on 61 crystals, our DFT code and VASP agreed within 0.05 eV on a centre and 1 point on a share nine times in ten, but another choice of orbitals often changes a share by 10 to 60% of itself, and typically moves a centre by 0.1 eV, or by 0.3 for an early metal's d and 0.7 for a metal's p."}, "notes": ["Our DFT code projects the states on free atoms' orbitals, made orthogonal by Löwdin's method, and our own script averages over energy, so counts and shares are approximate.", "A shell's centre is the mean energy of the middle 80% of its filled states, over all its element's atoms, and its marks are the means around their 10% and 90% points. Its count includes its share of the bonds, so a formally empty shell has one too.", "Energies are from the Fermi level, and states are counted down to −12 eV, or −17 for La 5d and C 2p. A shell may have gaps between its marks, so its centre is a mean and needn't be a level. Weight in a distant band can pull a mark far out, and the centre too.", "Densities of states are of both spins, and are converged to about 5%, except beside narrow peaks and in dips. Those at the Fermi level are averaged over about 0.1 eV, so beside a steep edge they take in its tail.", "The rest of the states lies in shells that aren't named, such as most elements' outer s, or in no orbital, as between the atoms. Most metals' empty p shells aren't projected on, so their neighbours' counts and shares take in part of that weight.", "The d shell of La is wide enough to take in part of the neighbours' states, so its weight in the filled states and at the Fermi level can be too high.", "The f shell of La is empty in the free atom, so its count is mixed in from other states, and its weight in the filled states and at the Fermi level depends much on the projection."], "values": {"filled_shells": {"La 5d": {"electrons_per_atom": 2.2, "centre_eV": -2.24, "lower_mark_eV": -6.1, "upper_mark_eV": -0.3}, "La 4f": {"electrons_per_atom": 0.2, "centre_eV": -2.07, "lower_mark_eV": -5.5, "upper_mark_eV": -0.2}, "Ni 3d": {"electrons_per_atom": 8.6, "centre_eV": -2.49, "lower_mark_eV": -4.2, "upper_mark_eV": -1.4}, "Ag 4d": {"electrons_per_atom": 9.7, "centre_eV": -5.36, "lower_mark_eV": -5.6, "upper_mark_eV": -5.1}, "C 2p": {"electrons_per_atom": 3.3, "centre_eV": -3.16, "lower_mark_eV": -5.2, "upper_mark_eV": -1.1}}, "states_at_the_fermi_level_per_eV_per_atom": 0.82, "mean_states_per_eV_per_atom_in_ranges_from_the_fermi_level": {"−1.5 to 0 eV": 0.51, "−0.3 to 0 eV": 0.56, "0 to 0.3 eV": 0.95, "0 to 1.5 eV": 0.92}, "shares_at_the_fermi_level_percent": {"La 5d": 53, "Ni 3d": 18, "C 2p": 7, "La 4f": 5, "Ag 4d": 2, "the rest": 15}, "states_at_the_fermi_level_per_eV_per_atom_of_its_element": {"La 5d": 1.09, "La 4f": 0.11, "Ni 3d": 0.73, "Ag 4d": 0.07, "C 2p": 0.3}}, "structure": {"cell": {"a": 5.412, "c": 3.65}, "sites": [["La", "2e", 0, 0.5, 0.5], ["Ni", "1a", 0, 0, 0], ["Ag", "1c", 0.5, 0.5, 0], ["C", "1b", 0, 0, 0.5]], "relaxed_in": "r²SCAN", "starting_structure": "a calculated one from the Alexandria database"}, "ground_state": {"method": "r²SCAN", "program": "our DFT code", "energy_above_hull_meV_per_atom": 22, "magnetic_order": "none"}, "notes_on_the_results": {"notes": ["Within 1.5 eV of the Fermi level the density of states, per eV and atom and averaged over about 0.1 eV, is highest (1.10) at +0.35 eV. Within 1.5 eV of the Fermi level it is lowest (0.40) at −0.30 eV."]}, "run_times": {"this_property": ["Our DFT code, r²SCAN single point with density of states (5 atoms, 490 k-points, 2,592-point k-mesh for the density of states): 30 s on 4 vCPUs (AMD EPYC)."]}}